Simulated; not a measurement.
{"formula": "KTlBr2", "space_group": "P4/mmm", "property": "Bader charges", "method": {"name": "r²SCAN+rVV10, with Bader's analysis of the density", "program": "our DFT code", "known_error": "In our tests on over 100 crystals, our DFT code's and VASP's mean charges of an element differed by 0.01 e in the median, and by about 0.3 e at most, in perchlorates, where our DFT code's match a calculation with all the electrons."}, "notes": ["Sites are numbered by element in the order of the structure's list, and are given only where an element's atoms differ by 0.05 e or more.", "A Bader charge is not an oxidation state: in a salt it's usually smaller, and in an alloy it also counts how the atoms share the space.", "Our own script averages the atoms' charges, and gives any maximum of the density on a bond between two like atoms of a non-metal or metalloid to those atoms.", "The values leave out spin–orbit coupling.", "The remaining notes are on the crystal's structure and ground state.", "Without spin–orbit coupling, the gap in r²SCAN+rVV10 of a halide of Tl or Pb is typically about 10% too narrow.", "With spin–orbit coupling a gap in r²SCAN+rVV10 is usually too narrow, so it needn't be nearer the real one than the gap without."], "values": {"mean_charges_e": {"K": 0.84, "Tl": 0.65, "Br": -0.75}, "charges_of_unlike_sites_e": {"Br1": -0.72, "Br2": -0.78}, "mean_basin_volumes_Å3": {"K": 22.2, "Tl": 32.8, "Br": 43.5}}, "structure": {"cell": {"a": 4.649, "c": 6.568}, "sites": [["K", "1a", 0, 0, 0], ["Tl", "1d", 0.5, 0.5, 0.5], ["Br", "1b", 0, 0, 0.5], ["Br", "1c", 0.5, 0.5, 0]], "relaxed_in": "r²SCAN+rVV10", "starting_structure": "a calculated one from the Open Quantum Materials Database"}, "ground_state": {"method": "r²SCAN+rVV10", "program": "our DFT code", "energy_above_hull_meV_per_atom": 14, "magnetic_order": "none"}, "run_times": {"this_property": ["Our DFT code, r²SCAN+rVV10 single point with Bader charges (4 atoms, 256 k-points): 5 s on 4 vCPUs (AMD EPYC)."]}}